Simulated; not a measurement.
{"formula": "Sc2TaCo3", "space_group": "Cmmm", "property": "Bader charges", "method": {"name": "r²SCAN, with Bader's analysis of the density", "program": "our DFT code", "known_error": "In our tests on over 100 crystals, our DFT code's and VASP's mean charges of an element differed by 0.01 e in the median, and by about 0.3 e at most, in perchlorates, where our DFT code's match a calculation with all the electrons."}, "notes": ["Sites are numbered by element in the order of the structure's list, and are given only where an element's atoms differ by 0.05 e or more.", "A Bader charge is not an oxidation state: in a salt it's usually smaller, and in an alloy it also counts how the atoms share the space.", "Our own script averages the atoms' charges, and gives any maximum of the density on a bond between two like atoms of a non-metal or metalloid to those atoms.", "Electrons between the atoms, as in an electride, count as an atom's unless the density has a maximum there.", "The values leave out spin–orbit coupling.", "The remaining notes are on the crystal's structure and ground state.", "r²SCAN can give a metal moments that are too large, or that the real one lacks, and can choose the wrong order."], "structure": {"cell": {"a": 4.413, "b": 13.314, "c": 3.093}, "sites": [["Sc", "4i", 0, 0.3319, 0], ["Ta", "2a", 0, 0, 0], ["Co", "2c", 0.5, 0, 0.5], ["Co", "4j", 0, 0.155, 0.5]], "relaxed_in": "r²SCAN", "starting_structure": "a calculated one from the Alexandria database"}, "values": {"mean_charges_e": {"Sc": 1.47, "Ta": 0.88, "Co": -1.27}, "charges_of_unlike_sites_e": {"Co1": -1.06, "Co2": -1.37}, "mean_basin_volumes_Å3": {"Sc": 10.5, "Ta": 15.4, "Co": 18.1}}, "ground_state": {"method": "r²SCAN", "program": "our DFT code", "energy_above_hull_meV_per_atom": 0, "magnetic_order": "ferromagnetic"}, "run_times": {"this_property": ["Our DFT code, r²SCAN single point with Bader charges (6 atoms, 972 k-points, spin-polarised): 1.7 min on 4 vCPUs (AMD EPYC)."]}}